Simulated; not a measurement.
{"material": "amorphous GeO₂", "defect": "Cu in place of Ge", "method": "These results are calculated by density functional theory, in the hybrid HSE06 unless a key names another functional. The film is modelled by 6 periodic cells, with no surface, which were chosen from 11 for a low energy and a wide gap. First the learned potential PET-MAD-S 1.6 quenched them from the melt at about 60 K/ps, with springs to keep hot anions from pairing. r²SCAN then aged each by keeping whichever of over 100 local disturbances lowered it, and r²SCAN+rVV10 relaxed it to zero stress. Plain r²SCAN then relaxed its atoms once more. Each site is a random Ge atom of a cell. The film only relaxes about the defect, and isn't melted or annealed with it, so an impurity that was there during growth may be bonded otherwise. Our plane-wave PAW DFT code relaxed each charge at fixed volume and spin, first in r²SCAN (500 eV) from distorted starts and from the neighbouring charges' structures, and then in HSE06 (450 eV) from the best of those, at the k-point (¼, ¼, ¼), with Γ too for the band edges. Spin–orbit coupling and zero-point motion are left out. Charged cells have Kumagai and Oba's correction, and vertical levels that of Gake et al., both in our own code, with the film's dielectric constants from perturbation theory in r²SCAN, at Γ in one to three of its cells.", "known_error": "In our tests, mostly on vacancies, H and main-group guests in oxides and nitrides, a site's thermodynamic level in HSE06 moved by 0.05 eV in VASP at the same structures (root mean square), by 0.2 in a cell four times as large, and by 0.2 with 60% more starts, which moved a mean of six sites by 0.1. Most hardly moved, and a few by 1 eV or more. Those starts moved HSE06's vertical levels by 0.4 eV, and formation energies in both HSE06 and r²SCAN by 0.2, apart from two sites in Si₃N₄. Where we compared them, HSE06's gaps of such cells lay from about 1.5 eV under measured ones (SiO₂ and AlN) to about 1 over (Nb₂O₅), so whether a level near an edge is in a real film's gap isn't settled.", "check_against_measurements": "In HSE06, eleven vertical levels in amorphous oxides were 0.9 eV from measured absorption, photoemission and detrapping energies (root mean square), which misses our bar of 0.6, though an absorption also has the attraction that these leave out. The error in a change was 1.2 eV, against 2.1 for predicting none. HSE06's thermodynamic levels in two silicate glasses failed against redox potentials in melts: under 80% of pairs were in order, and changes were worse than predicting none. A melt compensates each charge and these cells don't, and the errors follow the defect's charge, by about 1 eV for each unit.", "definitions": "A level is the Fermi level at which two relaxed charges are equal in energy, whatever barrier lies between them. A vertical level keeps the atoms of its first charge, and has no attraction between electron and hole. Each method's edges are its own highest filled and lowest empty levels of the same cell with nothing added. They can be tail states, and they and the film's own traps can lie on the miscoordinated atoms that a fast quench leaves. U is the level at which a charge gains an electron less that at which it loses one. It is given only at sites where every carrier is on or beside the defect, and the spin on the Cu changes in both steps with no bond between anions made or broken, so its mean needn't be the difference of the mean levels. A carrier counts as spread if under about half of it lies in a sphere of 15 atoms' volume. So small a cell can't hold a shallow, hydrogen-like state. A state with no unpaired electron is spin-restricted. Each method has its own state of each charge, which is the lowest that it found, except that one with a spread carrier has to be 0.7 eV lower to count, and one with a carrier trapped elsewhere 0.5 eV. Charges that weren't tried can be lower, as the film itself can trap further carriers. A bond is any contact within 0.45 Å of the covalent radii's sum that no third atom bridges at over 80°. Formation energies have the Fermi level at the method's own valence edge, and exchange atoms with fcc Cu and Ge. They leave out what the glass itself gained, where undoing the defect shows a gain. If the Cu held all the change, its formal valence would be the charge plus 4. An atom's spin or share is that in its Voronoi cell.", "charges_tried": ["0", "−1", "−2"], "charges_left_out_as_too_large_for_the_cell": ["−3"], "site": "3 of 6", "place_angstrom": [11.99, 11.28, 1.02], "bonds_of_the_Ge_that_was_there_in_r2scan": "O at 1.73, O at 1.73, O at 1.76, O at 1.76 Å", "the_host_cells_atoms_by_number_of_bonds_in_r2scan": {"Ge": {"4": 36}, "O": {"2": 72}}, "structure_before_relaxing_made_from_the_r2scan_host": {"lattice_angstrom": [[11.871, 0.337, -0.143], [0.337, 11.503, -0.163], [-0.143, -0.163, 11.832]], "positions_angstrom": {"Ge1": [6.49, 5.72, 2.57], "Ge2": [10.63, 5.95, 10.09], "Ge3": [8.64, 4.11, 6.23], "Ge4": [8.66, 0.97, 2.35], "Ge5": [1.53, 6.76, 9.7], "Ge6": [4.38, 7.47, 6.93], "Ge7": [0.75, 2.35, 8.6], "Ge8": [7.07, 1.89, 9.2], "Ge9": [2.0, 2.02, 1.75], "Ge10": [11.28, 3.76, 1.53], "Ge11": [10.43, 9.79, 6.23], "Ge12": [10.94, 9.11, 3.03], "Ge13": [4.74, 0.14, 9.96], "Ge14": [5.95, 2.52, 6.36], "Ge15": [2.96, 2.74, 10.77], "Ge16": [10.2, 1.43, 7.1], "Ge17": [7.87, 9.61, 2.32], "Ge18": [10.35, 2.69, 4.35], "Ge19": [2.46, -0.08, 8.07], "Ge20": [8.98, 5.79, 0.71], "Ge21": [9.36, 3.16, 10.89], "Ge22": [9.09, 7.11, 7.65], "Ge23": [6.32, 7.17, 9.45], "Ge24": [1.17, 9.81, 10.39], "Ge25": [5.7, 9.36, 11.66], "Ge26": [5.48, 4.32, 10.56], "Ge27": [6.53, 2.87, 1.51], "Ge28": [1.08, 4.96, 7.02], "Ge29": [4.41, 2.28, 3.77], "Ge30": [5.75, 7.99, 4.33], "Ge31": [1.73, 9.08, 6.42], "Ge32": [0.99, 6.77, 4.46], "Ge33": [3.48, 6.62, 2.73], "Ge34": [3.84, 4.47, 5.81], "Ge35": [3.2, 8.12, 0.17], "O36": [11.49, 7.48, 3.33], "O37": [11.06, 1.67, 5.58], "O38": [2.1, 1.61, 7.77], "O39": [6.76, 9.13, 3.55], "O40": [5.52, 8.43, 6.01], "O41": [2.46, 7.19, 1.43], "O42": [9.08, 2.77, 7.31], "O43": [4.82, 8.44, 0.72], "O44": [2.28, 10.72, 6.39], "O45": [10.09, 0.27, 1.73], "O46": [4.38, 3.99, 4.21], "O47": [9.88, 4.24, 5.01], "O48": [7.93, 7.46, 8.9], "O49": [0.08, 3.75, 7.76], "O50": [7.67, 6.58, 1.54], "O51": [3.05, 7.05, 10.5], "O52": [8.33, 4.36, -0.11], "O53": [6.54, 6.42, 4.16], "O54": [0.44, 5.8, 10.69], "O55": [4.79, 3.66, 7.03], "O56": [0.74, 8.33, 9.57], "O57": [7.11, 3.57, 5.57], "O58": [8.68, 1.9, 9.9], "O59": [10.59, 2.71, 0.29], "O60": [4.82, 10.84, 11.33], "O61": [4.43, 10.92, 8.32], "O62": [7.86, 1.84, 1.06], "O63": [2.23, 5.81, 3.68], "O64": [4.19, 7.98, 3.56], "O65": [1.06, 0.57, 1.58], "O66": [0.29, 6.03, 5.89], "O67": [5.19, 6.67, 8.23], "O68": [9.32, 8.48, 6.59], "O69": [6.66, 1.46, 7.54], "O70": [6.44, 0.49, 10.02], "O71": [2.78, 1.84, 3.31], "O72": [0.3, 9.51, 2.17], "O73": [10.33, 5.21, 1.71], "O74": [7.35, 9.62, 0.65], "O75": [1.84, 11.0, 9.33], "O76": [2.95, 8.32, 7.47], "O77": [11.46, 2.91, 3.05], "O78": [10.56, 6.72, 8.52], "O79": [6.13, 5.95, 10.69], "O80": [3.72, 4.3, 10.41], "O81": [9.85, 11.31, 6.92], "O82": [3.98, 1.7, 9.82], "O83": [1.92, 5.91, 8.23], "O84": [11.67, 10.81, 11.13], "O85": [1.7, 8.34, 4.85], "O86": [10.59, 10.02, 4.5], "O87": [3.21, 2.17, 0.51], "O88": [3.9, 6.21, 5.83], "O89": [6.46, 3.53, 9.34], "O90": [1.13, 3.53, 1.41], "O91": [9.57, 6.65, 11.31], "O92": [7.99, 11.25, 2.85], "O93": [11.98, 9.39, 6.93], "O94": [5.69, 3.48, 0.15], "O95": [11.3, 1.53, 8.46], "O96": [8.88, 1.99, 3.73], "O97": [5.07, 1.51, 5.2], "O98": [4.82, 5.72, 2.0], "O99": [5.89, 8.75, 10.04], "O100": [9.41, 8.8, 2.23], "O101": [2.19, 4.01, 6.08], "O102": [1.3, 2.78, 10.2], "O103": [5.44, 1.89, 2.43], "O104": [2.25, 9.48, 11.74], "O105": [10.28, 4.25, 9.87], "O106": [7.13, 4.12, 2.59], "O107": [8.41, 5.7, 6.88], "Cu108": [11.99, 11.28, 1.02]}}, "gap_in_hse06_ev": 5.15, "gap_in_r2scan_ev": 3.84, "levels": [{"charges": "0/−1", "above_valence_edge_in_hse06_ev": 2.51, "below_conduction_edge_in_hse06_ev": 2.64, "above_valence_edge_in_r2scan_ev": 1.41}, {"charges": "−1/−2", "above_valence_edge_in_hse06_ev": 3.92, "below_conduction_edge_in_hse06_ev": 1.23, "above_valence_edge_in_r2scan_ev": 3.44}], "vertical_levels": [{"from_charge": "0", "to_charge": "−1", "above_valence_edge_in_hse06_ev": 5.85, "below_conduction_edge_in_hse06_ev": -0.7, "notes_on_hse06": ["Here it lies within the conduction band."]}, {"from_charge": "−1", "to_charge": "0", "above_valence_edge_in_hse06_ev": 0.95, "below_conduction_edge_in_hse06_ev": 4.2}, {"from_charge": "−1", "to_charge": "−2", "above_valence_edge_in_hse06_ev": 4.94, "below_conduction_edge_in_hse06_ev": 0.21}, {"from_charge": "−2", "to_charge": "−1", "above_valence_edge_in_hse06_ev": 2.68, "below_conduction_edge_in_hse06_ev": 2.47}], "states_in_hse06": [{"charge": "0", "unpaired_electrons": 1, "carriers": "on or beside the defect", "lowest_of_the_charges_tried_at_fermi_levels": "below 2.51 eV", "formation_energy_in_r2scan_ev": 6.26, "bonds_of_the_added_Cu": "O at 1.82, O at 1.82, O at 2.05 Å", "new_bonds_between_anions": ["O72–O84 at 1.43 Å"], "atoms_with_most_spin": [{"atom": "Cu108", "spin": 0.65}, {"atom": "O72", "spin": 0.18, "from_the_added_atom_angstrom": 1.8, "bonds": "O at 1.43, Cu at 1.82 Å"}], "other_minima": [{"uncorrected_energy_over_this_in_hse06_ev": 0.38, "unpaired_electrons": 3}, {"uncorrected_energy_over_this_in_hse06_ev": 0.4, "unpaired_electrons": 1}, {"uncorrected_energy_over_this_in_hse06_ev": 0.5, "unpaired_electrons": 1}, {"uncorrected_energy_over_this_in_hse06_ev": 0.52, "unpaired_electrons": 1, "carriers": "some trapped elsewhere in the film"}, {"uncorrected_energy_over_this_in_hse06_ev": 0.67, "unpaired_electrons": 3}, {"uncorrected_energy_over_this_in_hse06_ev": 0.78, "unpaired_electrons": 3}], "unpaired_electrons_tried_in_either_method": [1, 3], "starts": {"HSE06": 7, "r²SCAN": 21}, "largest_force_ev_per_angstrom": 0.034, "relaxed_positions_of_atoms_that_moved_over_0.15_angstrom": {"Ge2": [10.72, 5.96, 10.22], "Ge3": [8.79, 4.2, 6.23], "Ge4": [8.83, 0.68, 2.69], "Ge7": [0.85, 2.57, 8.64], "Ge9": [2.01, 2.05, 2.02], "Ge10": [11.11, 3.49, 1.73], "Ge11": [10.4, 9.95, 6.58], "Ge12": [10.48, 9.42, 3.28], "Ge15": [2.92, 2.88, 10.98], "Ge16": [10.3, 1.54, 7.34], "Ge17": [7.62, 9.47, 2.3], "Ge18": [10.2, 2.32, 4.52], "Ge19": [2.6, 0.09, 8.07], "Ge20": [9.01, 5.65, 0.83], "Ge21": [9.52, 3.14, 10.85], "Ge22": [9.18, 7.11, 7.77], "Ge23": [6.29, 7.0, 9.45], "Ge24": [1.09, 9.79, 10.17], "Ge25": [5.7, 9.19, 11.55], "Ge26": [5.63, 4.23, 10.7], "Ge27": [6.78, 2.72, 1.62], "Ge28": [1.05, 5.06, 6.81], "Ge29": [4.58, 2.22, 3.78], "Ge30": [5.57, 7.99, 4.3], "Ge31": [1.83, 9.25, 6.48], "Ge32": [0.98, 7.07, 4.37], "Ge33": [3.39, 6.6, 2.58], "Ge35": [3.06, 8.14, 0.03], "O36": [11.67, 8.16, 3.15], "O37": [11.15, 1.61, 5.79], "O38": [2.18, 1.77, 7.83], "O39": [6.42, 9.26, 3.51], "O41": [2.39, 7.14, 1.27], "O42": [9.2, 2.91, 7.37], "O43": [4.67, 8.42, 0.59], "O44": [2.49, 10.85, 6.39], "O45": [10.24, -0.51, 2.53], "O47": [9.88, 3.99, 4.87], "O48": [7.94, 6.9, 8.94], "O50": [7.63, 6.42, 1.54], "O51": [3.02, 7.12, 10.34], "O52": [8.46, 4.25, -0.11], "O56": [0.68, 8.29, 9.41], "O57": [7.15, 3.82, 5.8], "O59": [10.83, 2.72, 0.18], "O60": [4.93, 10.72, 11.31], "O61": [4.59, 11.19, 8.31], "O62": [8.3, 1.85, 1.46], "O63": [2.08, 5.98, 3.59], "O64": [4.06, 7.94, 3.46], "O65": [1.23, 0.64, 1.52], "O66": [0.25, 6.19, 5.73], "O68": [9.3, 8.7, 7.09], "O69": [6.8, 1.53, 7.56], "O70": [6.41, 0.7, 10.15], "O71": [2.96, 1.71, 3.46], "O72": [-0.83, 10.14, -0.14], "O73": [10.2, 4.97, 1.94], "O74": [7.3, 9.22, 0.62], "O75": [1.98, 10.88, 9.18], "O77": [10.69, 2.17, 2.85], "O78": [10.62, 6.79, 8.69], "O80": [3.89, 4.24, 10.51], "O81": [9.89, 11.46, 7.3], "O82": [3.6, 1.48, 10.23], "O83": [1.89, 5.93, 8.08], "O84": [11.5, 11.02, 10.46], "O85": [1.8, 8.51, 4.93], "O86": [10.23, 10.08, 4.86], "O87": [3.06, 2.85, 0.86], "O90": [0.89, 3.41, 2.29], "O91": [9.73, 6.54, 11.55], "O92": [7.79, 11.16, 2.49], "O93": [12.07, 9.66, 6.95], "O94": [5.99, 3.25, 0.17], "O95": [11.43, 1.74, 8.64], "O96": [8.76, 1.35, 4.31], "O97": [5.38, 1.54, 5.18], "O99": [6.0, 8.63, 9.93], "O100": [9.09, 8.6, 2.67], "O101": [2.15, 4.06, 5.91], "O102": [1.35, 3.08, 10.23], "O104": [1.97, 9.43, 11.65], "O107": [8.95, 5.89, 6.56], "Cu108": [11.96, 11.47, 0.92]}}, {"charge": "−1", "unpaired_electrons": 2, "carriers": "on or beside the defect", "lowest_of_the_charges_tried_at_fermi_levels": "above 2.51 eV and below 3.92 eV", "formation_energy_in_r2scan_ev": 7.67, "correction_included_in_hse06_ev": 0.31, "bonds_of_the_added_Cu": "O at 1.83, O at 1.86, O at 1.87, O at 1.89 Å", "atoms_with_most_spin": [{"atom": "Cu108", "spin": 1.03}, {"atom": "O72", "spin": 0.41, "from_the_added_atom_angstrom": 1.9, "bonds": "Ge at 1.75, Cu at 1.86 Å"}, {"atom": "O84", "spin": 0.3, "from_the_added_atom_angstrom": 1.9, "bonds": "Ge at 1.72, Cu at 1.87 Å"}, {"atom": "O65", "spin": 0.11, "from_the_added_atom_angstrom": 1.8, "bonds": "Ge at 1.70, Cu at 1.83 Å"}], "other_minima": [{"uncorrected_energy_over_this_in_hse06_ev": 0.1, "unpaired_electrons": 0}, {"uncorrected_energy_over_this_in_hse06_ev": 2.36, "unpaired_electrons": 2, "carriers": "some trapped elsewhere in the film"}, {"uncorrected_energy_over_this_in_hse06_ev": 2.37, "unpaired_electrons": 0}], "unpaired_electrons_tried_in_either_method": [0, 2], "starts": {"HSE06": 4, "r²SCAN": 20}, "largest_force_ev_per_angstrom": 0.025, "relaxed_positions_of_atoms_that_moved_over_0.15_angstrom": {"Ge4": [8.63, 0.75, 2.52], "Ge10": [11.19, 3.64, 1.57], "Ge12": [10.89, 9.36, 2.99], "Ge15": [2.99, 2.87, 10.83], "Ge18": [10.23, 2.46, 4.36], "O36": [11.47, 7.7, 3.39], "O45": [9.97, -0.24, 2.11], "O47": [9.85, 4.09, 4.86], "O59": [10.74, 2.79, 0.11], "O60": [4.98, 10.81, 11.41], "O62": [8.09, 1.86, 1.26], "O65": [1.21, 0.73, 1.14], "O72": [0.44, 9.58, 2.27], "O73": [10.25, 5.1, 1.8], "O74": [7.37, 9.32, 0.63], "O77": [11.01, 2.44, 2.83], "O80": [3.88, 4.3, 10.35], "O81": [9.94, 11.36, 7.03], "O82": [3.82, 1.6, 10.02], "O86": [10.53, 10.16, 4.54], "O87": [3.23, 2.73, 0.69], "O90": [1.02, 3.56, 1.85], "O92": [7.65, 11.18, 2.64], "O94": [5.9, 3.34, 0.05], "O95": [11.33, 1.66, 8.53], "O96": [8.75, 1.59, 4.06], "O97": [5.22, 1.48, 5.11], "O100": [9.37, 8.73, 2.36], "O102": [1.36, 2.96, 10.2], "O105": [10.19, 4.35, 9.76], "O107": [8.63, 5.77, 6.71], "Cu108": [12.0, 11.46, 1.13]}}, {"charge": "−2", "unpaired_electrons": 1, "carriers": "on or beside the defect", "lowest_of_the_charges_tried_at_fermi_levels": "above 3.92 eV", "formation_energy_in_r2scan_ev": 11.11, "correction_included_in_hse06_ev": 1.24, "bonds_of_the_added_Cu": "O at 1.85, O at 1.88, O at 1.93, O at 2.28 Å", "atoms_with_most_spin": [{"atom": "Cu108", "spin": 0.78}], "unpaired_electrons_tried_in_either_method": [1], "starts": {"HSE06": 1, "r²SCAN": 14}, "largest_force_ev_per_angstrom": 0.039, "relaxed_positions_of_atoms_that_moved_over_0.15_angstrom": {"Ge4": [8.65, 0.75, 2.59], "Ge7": [0.8, 2.48, 8.66], "Ge9": [1.99, 2.3, 1.84], "Ge10": [11.12, 3.68, 1.65], "Ge12": [10.86, 9.51, 2.98], "Ge13": [4.69, 0.21, 10.17], "Ge15": [2.93, 2.94, 10.9], "Ge16": [10.26, 1.5, 7.22], "Ge18": [10.16, 2.45, 4.41], "Ge26": [5.65, 4.28, 10.53], "Ge27": [6.68, 2.81, 1.5], "Ge32": [0.88, 6.98, 4.46], "O36": [11.29, 7.81, 3.62], "O38": [2.15, 1.68, 7.89], "O44": [2.45, 10.77, 6.45], "O45": [10.02, -0.21, 2.3], "O47": [9.84, 4.1, 4.92], "O51": [3.03, 6.9, 10.5], "O55": [4.74, 3.51, 6.98], "O57": [7.11, 3.73, 5.7], "O59": [10.77, 2.92, 0.11], "O60": [5.06, 10.81, 11.48], "O61": [4.47, 11.07, 8.47], "O62": [8.15, 1.91, 1.32], "O63": [2.1, 5.97, 3.68], "O65": [1.22, 1.01, 1.11], "O68": [9.32, 8.64, 6.7], "O70": [6.32, 0.79, 10.11], "O72": [0.46, 9.4, 2.27], "O73": [10.13, 5.11, 1.89], "O74": [7.4, 9.28, 0.62], "O75": [1.69, 10.88, 9.17], "O77": [10.89, 2.44, 2.86], "O78": [10.56, 6.86, 8.6], "O80": [3.94, 4.18, 10.19], "O81": [9.91, 11.4, 7.12], "O82": [3.45, 1.39, 10.37], "O85": [1.83, 8.38, 4.97], "O86": [10.48, 10.27, 4.59], "O87": [3.13, 3.16, 0.79], "O89": [6.6, 3.61, 9.23], "O90": [0.91, 3.7, 2.07], "O92": [7.59, 11.24, 2.56], "O94": [5.9, 3.36, 0.05], "O95": [11.33, 1.7, 8.58], "O96": [8.66, 1.62, 4.14], "O97": [5.27, 1.51, 5.08], "O100": [9.32, 8.77, 2.44], "O102": [1.33, 3.09, 10.2], "O104": [2.44, 9.49, 11.5], "O105": [10.12, 4.39, 9.73], "O107": [8.64, 5.81, 6.74], "Cu108": [12.4, 11.3, 1.13]}}]}